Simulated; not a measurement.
{"formula": "In2S3", "space_group": "I4_1/amd", "property": "surface energy and band edges", "of": {"face": "(1 1 2)", "terminations": ["InS2, with S at 0.70 Å beneath it as cut", "InS2, with InS2 at 0.86 Å and S at 1.57 Å beneath it as cut"]}, "method": {"name": "r²SCAN on a slab", "program": "dft"}, "notes": ["The cut breaks 9.6 In–S (2.48 to 2.71 Å) bonds per nm², for the two new faces together.", "The slab's two sides differ, so its energy and stress are their means, and any pair of numbers is in the order of the terminations.", "The slab is bare and stoichiometric. A learned potential (PET-OMat) chose its cut.", "The remaining notes are on the crystal's structure and ground state.", "The gap in r²SCAN is typically 20 to 30% too narrow, by our tests."], "caution": "Some of these results are doubtful; see the notes after them.", "values": {"mean_surface_energy_J_per_m2": null, "ionisation_energy_eV": null, "electron_affinity_eV": null}, "structure": {"origin_choice": 2, "cell": {"a": 7.678, "c": 32.653}, "sites": [["In", "8c", 0, 0, 0], ["In", "8e", 0, 0.25, 0.2045], ["In", "16h", 0, 0.018, 0.6679], ["S", "16h", 0, 0.0066, 0.7493], ["S", "16h", 0, 0.0118, 0.0778], ["S", "16h", 0, 0.0217, 0.4129]], "relaxed_in": "r²SCAN", "starting_structure": "a measured one from the Crystallography Open Database", "slab": {"atoms": 120, "thickness_A": 15.5, "surface_cell": {"a": 10.86, "b": 17.21, "gamma": 90.0}}}, "ground_state": {"method": "r²SCAN", "program": "dft", "energy_above_hull_meV_per_atom": 0, "magnetic_order": "none"}, "notes_on_the_results": {"notes": ["As cut, the slab has an electric field inside, from a polar cut or from charge that passes between its sides, and it wasn't relaxed. Another termination of this face needn't have one. Such a field tilts a slab's levels, and makes its energy depend on its thickness. So its figures are unreliable, and none is given as a value."], "on_the_method": {"known_error": "None applies, since it gives no value."}}, "run_times": {"this_property": ["The learned potential PET-OMat, first guess at the structure, which DFT may not use (40 atoms): 12 s on 4 vCPUs (AMD EPYC).", "The learned potential PET-OMat, screening and relaxations of candidate slabs, 4 runs: from 1.8 min (at most 128 atoms, 1 face) to 7.4 min (at most 128 atoms, 12 faces) on 16 vCPUs (AMD EPYC), summing to 17 min.", "r²SCAN relaxation in a fixed cell, 8 runs (cell with vacuum): from 11 s (40 atoms, 9 k-points, 4 steps) to 1.8 min (120 atoms, 2 k-points, 7 steps) on 16 vCPUs, summing to 6.7 min.", "r²SCAN single point, 5 runs (40 atoms): from 14 s (4 k-points, cell with vacuum) to 27 s (20 k-points) on 4 vCPUs (AMD EPYC), summing to 1.7 min.", "r²SCAN single point, 13 runs: from 16 s (80 atoms, 9 k-points, cell with vacuum) to 4.0 min (120 atoms, 20 k-points, cell with vacuum) on 16 vCPUs, summing to 15 min.", "r²SCAN single point with band energies, 5 runs: from 12 s (40 atoms, 25 k-points, bands at 1 k-point) to 5.1 min (120 atoms, 4 k-points, bands at 12 k-points, cell with vacuum) on 16 vCPUs (AMD EPYC), summing to 13 min.", "r²SCAN single point with band energies (40 atoms, 9 k-points, bands at 1 k-point): 11 s on 4 vCPUs (AMD EPYC).", "HSE06 single point with band energies (40 atoms, 9 k-points, bands at 1 k-point): 25 s on 32 vCPUs (AMD EPYC).", "HSE06 single point (40 atoms, 4 k-points, cell with vacuum): 4.9 min on 16 vCPUs (AMD EPYC).", "HSE06 single point, 3 runs (80 atoms, 2 k-points, cell with vacuum): 15 to 61 min each on 32 vCPUs, summing to 1.9 h.", "Together these used 75 vCPU-hours.", "These runs were for 5 cuts of its faces together."]}}